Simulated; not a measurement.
{"material": "amorphous Ta₈₂Al₁₈ oxide", "family": "optical oxide films and glasses", "design": {"base": "Ta", "second": "Al", "second_percent": 18, "third": null, "third_percent": 0, "fourth": null, "fourth_percent": 0}, "nominal_atomic_percent": {"Al": 5.42, "O": 69.88, "Ta": 24.7}, "method": "One cell of this glass, which learned potentials quenched from the melt and DFT then relaxed. One cell's values scatter about the glass's. Springs kept the hot anions from pairing. So fast a quench leaves more disorder than a real glass has, and the composition may really crystallise or unmix. VASP then calculated the cells in r²SCAN+rVV10 at one k-point, without spin. A cell counts as relaxed if no force is over 0.15 eV/Å. A learned potential proposes how the ions follow a strain or a field, and directions in which it slides are pinned. That can leave one cell's modulus a fifth too high. The moduli are Voigt's averages, an upper bound. Neighbours are counted within 1.32 times the cation's usual distance to its three nearest anions, and their means are over the cations. The mean bond length averages each kind of bond's median. The formation energy is from the elements' crystals and molecules, whose runs had their own cutoff and k-meshes, with no correction. The electrons' responses are plain r²SCAN's. The spectrum is of independent electrons on a finer mesh, with the empty bands raised by HSE06's shift. Tauc's line is fitted where α is 30,000 to 200,000 per cm, and no gap is given where it ends well below the cells' lowest transitions. The index is at 633 nm, from ε∞ in a finite field, with that spectrum's dispersion.", "check_against_measurements": {"summary": "Against measurements on dense films and bulk glasses of oxides and oxynitrides, this method's mean error, and its root-mean-square error in a change, were: density 1% low and 5% (45 cases); Young's modulus 18% low and 21% (29 cases); index 1% high and 3% (34 cases); dielectric constant κ 3% low and 37% (76 cases); Tauc gap 13% low and 23% (31 cases, and 1 with no value). Over amorphous materials of all sorts, they were 1% high and 2% for 50 bond lengths, and 1% high and 13% for 53 coordination numbers. No formation energy or thermal conductivity was compared.", "properties": {"density": {"bar": "met", "least_change_taken_as_resolved": "12%"}, "Young's modulus": {"bar": "missed, with an error in a change of 21% (23% among films), against a bar of 11% and 64% for predicting no change", "least_change_taken_as_resolved": "26%"}, "refractive index": {"bar": "missed, with an error in a change of 4.1% among films, against a bar of 3.5% and 19% for predicting no change", "least_change_taken_as_resolved": "7%"}, "dielectric constant κ": {"bar": "missed, with an error in a change of 37% (45% among films), against a bar of 15% and 90% for predicting no change", "least_change_taken_as_resolved": "57%"}, "Tauc gap": {"bar": "missed, with an error in a change of 23%, against a bar of 9% and 39% for predicting no change", "least_change_taken_as_resolved": "26%"}, "mean bond length": {"bar": "missed, with an error in a change of 2.7% among films, against a bar of 2% and 22% for predicting no change", "least_change_taken_as_resolved": "4%"}, "mean coordination number": {"bar": "missed, with an error in a change of 13% (15% among films), against a bar of 10% and 69% for predicting no change", "least_change_taken_as_resolved": "17%"}}}, "atoms_in_the_cell": {"Al": 5, "O": 70, "Ta": 25}, "density_g_per_cm3": 7.233, "youngs_modulus_gpa": 90.348, "mean_coordination": 5.333, "mean_bond_length_angstrom": 1.931, "formation_energy_ev_per_atom": -3.051, "static_dielectric_constant": 18.406, "refractive_index": 2.075, "tauc_gap_ev": 4.636, "bulk_modulus_gpa": 76.766, "shear_modulus_gpa": 34.647, "electronic_dielectric_constant": 4.133, "hse06_gap_between_levels_at_gamma_ev": 4.605, "failures": [], "structure_from_the_learned_potential": {"cubic_cell_side_angstrom": 11.105, "positions_angstrom": {"Al": [[3.103, 9.718, 4.436], [0.578, 0.852, 3.052], [4.811, 0.336, 0.018], [5.276, 10.892, 2.781], [9.477, 6.35, 3.21]], "O": [[2.542, 7.231, 6.111], [2.012, 1.87, 6.69], [7.334, 2.792, 2.383], [6.965, 4.751, 9.764], [4.994, 9.977, 10.154], [3.8, 3.247, 0.94], [10.638, 3.17, 6.296], [5.768, 4.851, 1.507], [7.714, 2.922, 5.242], [1.323, 11.081, 1.638], [10.696, 5.938, 1.835], [1.774, 1.863, 3.825], [9.049, 5.975, 5.84], [2.523, 10.805, 5.724], [3.851, 0.129, 3.816], [7.001, 8.237, 5.51], [8.864, 9.604, 3.097], [0.024, 7.286, 7.567], [2.268, 5.486, 1.562], [4.763, 7.022, 2.534], [5.53, 1.077, 1.505], [9.314, 4.581, 3.689], [8.359, 2.096, 9.927], [7.853, 7.142, 3.094], [1.066, 7.898, 1.128], [5.797, 1.364, 10.02], [2.224, 8.693, 3.197], [8.668, 0.301, 5.451], [3.645, 7.899, 0.383], [10.798, 8.338, 9.921], [7.881, 10.321, 0.473], [9.471, 5.787, 10.084], [4.557, 2.704, 3.584], [0.503, 10.077, 7.6], [6.229, 9.272, 2.742], [3.77, 0.822, 8.28], [2.423, 7.291, 9.2], [9.345, 7.894, 0.933], [8.486, 7.975, 8.342], [3.359, 3.716, 5.458], [6.63, 7.546, 0.616], [5.199, 7.28, 9.38], [5.033, 1.576, 6.014], [3.906, 5.643, 7.46], [1.231, 2.779, 0.436], [3.208, 1.05, 10.921], [5.266, 3.519, 8.156], [6.941, 0.848, 7.44], [4.082, 10.216, 1.503], [2.145, 9.86, 10.518], [4.164, 5.272, 10.456], [9.537, 8.778, 6.178], [6.453, 0.407, 3.988], [0.124, 10.715, 4.231], [8.49, 4.048, 7.718], [10.888, 7.204, 3.896], [10.485, 0.51, 11.027], [5.269, 6.033, 4.864], [9.251, 3.768, 0.583], [1.345, 4.819, 7.177], [3.204, 9.479, 7.985], [6.614, 6.112, 7.414], [1.168, 1.148, 8.969], [10.216, 1.794, 2.684], [4.509, 8.733, 4.735], [2.31, 3.6, 9.271], [9.171, 10.495, 8.801], [0.968, 5.559, 10.503], [10.605, 3.418, 9.031], [2.373, 5.896, 4.051]], "Ta": [[9.096, 3.232, 2.318], [1.741, 6.61, 7.644], [5.852, 7.754, 3.972], [1.037, 3.107, 7.988], [1.404, 1.032, 10.923], [1.291, 6.821, 2.807], [5.326, 2.988, 1.979], [8.793, 4.023, 9.696], [10.754, 6.767, 11.078], [9.093, 4.035, 5.976], [3.867, 8.624, 9.593], [5.391, 5.36, 8.751], [2.433, 4.352, 0.054], [3.229, 1.799, 4.962], [6.911, 1.238, 5.53], [2.179, 11.033, 7.584], [2.422, 9.38, 1.195], [9.606, 10.002, 4.734], [10.243, 8.898, 8.225], [8.828, 0.335, 10.329], [5.402, 1.657, 8.256], [3.595, 5.549, 5.498], [7.873, 8.72, 1.604], [5.101, 6.504, 0.785], [7.947, 7.226, 6.743]]}}, "structure_relaxed_by_dft": {"cubic_cell_side_angstrom": 10.988, "positions_angstrom": {"Al": [[3.089, 9.592, 4.481], [0.566, 0.856, 3.054], [4.764, 0.361, 10.926], [5.217, 10.768, 2.689], [9.239, 6.43, 3.003]], "O": [[2.337, 7.27, 5.95], [2.017, 1.859, 6.612], [7.313, 2.759, 2.198], [6.93, 4.713, 9.649], [4.984, 9.891, 9.981], [3.911, 3.177, 0.744], [10.588, 3.14, 6.207], [5.648, 4.846, 1.745], [7.774, 2.782, 5.057], [1.32, 0.044, 1.647], [10.872, 5.809, 2.046], [1.757, 1.863, 3.815], [9.085, 5.907, 5.889], [2.467, 10.734, 5.672], [3.823, 0.073, 3.763], [6.963, 8.222, 5.546], [8.742, 9.388, 2.947], [10.945, 7.107, 7.754], [2.831, 5.557, 1.369], [4.456, 7.165, 2.691], [5.545, 1.028, 1.409], [9.118, 4.685, 3.604], [8.306, 2.154, 9.981], [7.52, 7.031, 3.23], [1.036, 7.814, 1.2], [5.845, 1.328, 9.848], [2.16, 8.698, 3.218], [8.592, 10.974, 5.305], [3.569, 7.93, 0.254], [10.511, 8.283, 10.063], [7.78, 10.004, 0.398], [9.401, 5.806, 9.868], [4.486, 2.583, 3.495], [0.534, 9.89, 7.64], [6.112, 9.147, 2.725], [3.75, 0.833, 8.207], [2.411, 7.256, 9.116], [9.054, 7.23, 1.311], [8.301, 7.926, 8.386], [3.423, 3.612, 5.401], [6.284, 7.401, 0.653], [5.295, 7.304, 8.867], [5.06, 1.419, 5.926], [3.806, 5.663, 7.333], [1.26, 2.806, 0.444], [3.166, 1.073, 10.736], [5.218, 3.502, 7.96], [7.011, 0.876, 7.358], [4.022, 10.155, 1.416], [1.896, 9.909, 10.402], [4.242, 5.302, 10.233], [9.504, 8.602, 6.258], [6.426, 0.445, 3.812], [0.123, 10.527, 4.146], [8.386, 3.865, 7.614], [10.498, 7.518, 3.872], [10.319, 0.501, 10.952], [5.126, 5.927, 4.83], [9.292, 3.937, 0.594], [1.41, 4.805, 6.908], [3.21, 9.387, 7.841], [6.635, 5.901, 7.192], [1.123, 1.224, 8.845], [10.15, 1.847, 2.682], [4.498, 8.709, 4.924], [2.361, 3.686, 9.06], [9.079, 10.461, 8.705], [0.967, 5.476, 10.564], [10.542, 3.471, 8.899], [2.138, 5.713, 3.986]], "Ta": [[9.053, 3.285, 2.284], [1.723, 6.588, 7.55], [5.747, 7.635, 4.079], [1.039, 3.117, 7.792], [1.357, 1.015, 10.809], [1.142, 6.947, 3.0], [5.326, 2.919, 1.937], [8.753, 4.016, 9.58], [10.592, 6.652, 0.089], [9.017, 3.993, 5.89], [3.974, 8.482, 9.355], [5.416, 5.31, 8.604], [2.488, 4.265, 10.922], [3.246, 1.691, 4.894], [7.002, 1.086, 5.407], [2.15, 10.942, 7.553], [2.368, 9.306, 1.106], [9.6, 9.576, 4.566], [10.085, 8.797, 8.259], [8.656, 0.337, 10.257], [5.409, 1.641, 8.074], [3.436, 5.433, 5.448], [7.542, 8.492, 1.552], [4.663, 6.309, 1.051], [7.927, 7.175, 6.733]]}}, "run_times": ["melt and quench on the learned potential PET-MAD-S 1.6 (with VASP's single points, to correct its pressure), 5 runs (99 to 100 atoms): 6,946 to 9,806 s each on 4 vCPUs (AMD EPYC).", "r²SCAN+rVV10 relaxation in VASP, 6 runs (99 to 100 atoms): 428 to 1,641 s each on 16 vCPUs (AMD EPYC, Intel Xeon).", "r²SCAN response to a field in VASP, 4 runs (99 to 100 atoms): 1,171 to 2,159 s each on 16 vCPUs (AMD EPYC, Intel Xeon).", "r²SCAN+rVV10 force constants in VASP, 4 runs (99 to 100 atoms): 468 to 894 s each on 16 vCPUs (AMD EPYC, Intel Xeon).", "r²SCAN+rVV10 elastic constants in VASP, 6 runs (99 to 100 atoms): 626 to 1,293 s each on 16 vCPUs (AMD EPYC, Intel Xeon).", "HSE06 levels in VASP, 4 runs (99 to 100 atoms): 209 to 467 s each on 16 vCPUs (AMD EPYC).", "r²SCAN optical spectrum in VASP, 4 runs (99 to 100 atoms): 417 to 936 s each on 16 vCPUs (AMD EPYC, Intel Xeon).", "melt and quench on the learned potential PET-MAD-S 1.6 (99 atoms): 3,576 s on 4 vCPUs (Intel Xeon)."]}